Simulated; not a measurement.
{"step": "Ti(CH3CH(CH3)O)2* + H* → Ti(CH3CH(CH3)O)* + CH3CH(CH3)OH*", "face": "Al₃Ti(110)", "about": "Part of a network of reactions for the thermal atomic layer deposition of Al3Ti on itself. The slab was cut from the crystal at rev-vdW-DF2's lattice (a = 3.833, c = 8.610 Å), and is 8.1 Å thick, with its lowest 57% of atoms held and Al outermost. In rev-vdW-DF2 it had the lowest surface energy of 23 endings of 9 low-index faces that aren't polar, each in its smallest cell, at chemical potentials midway between those of the film's equilibria with its two neighbouring solids. In rev-vdW-DF2's tests of this slab with Cl, CO and an adatom, a finer k-mesh than the energies' moved an energy of adsorption by up to 0.03 eV (1.9%), a wider cell (where the site was the same) by 0.007 eV (0.5%), and more held layers by 0.07 eV (4.5%), where the percentages are of those energies' mean size.", "method": "Plane-wave PAW DFT in our DFT code. rev-vdW-DF2 made the structures and vibrations, from starts that learned potentials proposed, and r²SCAN+rVV10, optB88-vdW and RPBE are single points on those structures. optB88-vdW is close kin to rev-vdW-DF2, so their agreement shows little, and RPBE has no dispersion, so it binds large fragments too weakly. A star marks what is adsorbed. Each fragment is alone in its cell on a clean face, where a film that grows is crowded and rough. Energies are electronic, with no zero-point energy unless they say so. The slab is Al66Ti18, with its lowest 48 atoms held, in a cell of 1.40 nm² by 27.5 Å, with a dipole correction. Its k-mesh is 2×2 shifted for structures and 3×3 shifted for energies, which are extrapolated from a Gaussian smearing of 0.2 eV. Each energy had a search for lower electronic states. rev-vdW-DF2's also tested for a magnet, and the other methods have spin only where it found one. Wavenumbers are with the slab held still, so by the reduced mass the stretch of a bond to one of its atoms is too low, by up to about half where that atom is much the lighter. Reactants and products are each at their lowest found, and apart, from runs that aren't among those timed here. Atoms count as bonded within 1.22 times the sum of their covalent radii plus 0.1 Å, and hollows of different stacking aren't told apart.", "search": "The learned potential PET-MAD began 18 scans and 40 guesses with the bonds half made, and refined the lowest. Another learned potential climbed from 32 copies of the lowest tops. DFT tried 2 of the lowest paths, and a lower one may exist. Moves between sites and conformers are taken to be faster than the step. One calculator jumped between all these structures, which is the likely cause of any warning on its trajectory's energy.", "known_errors": ["Against 15 barriers of small molecules on Ru, Rh, Ir and NiAl, derived from measurements (three are those of functionals that match molecular beams, one of them RPBE), the mean absolute error was 0.41 eV (46% of the mean size) in rev-vdW-DF2, 0.50 (55%) in r²SCAN+rVV10, 0.35 (39%) in optB88-vdW and 0.16 (18%) in RPBE. On average rev-vdW-DF2 put the 7 from the gas 0.56 eV (77%) too low, the 5 splittings on the surface 0.29 eV (31%) too low and the 3 recombinations 0.28 eV (22%) too high. In rev-vdW-DF2, 29 differences between them of over 0.2 eV (0.87 on average) were 58% off, and 86% had the right sign. So rev-vdW-DF2 missed our pass mark (0.2 eV and 25%, with differences under 50% off and 85% right in sign). RPBE met it. Trends between faces are barely tested. No measured case had a halogen, a precursor or a large ligand, or was on Mo or a silicide.", "In all 26 whole reactions that were checked against tabulated enthalpies (of metal halides, carbonyls and RuO₄), all four methods put the way from the gaseous precursor to the film too far uphill, by a mean 1.6 to 1.9 eV a molecule (47% to 57% of the mean size). Their spread doesn't show this error, and how it's shared among the steps is unknown.", "A random 162 steps were searched again on PET-MAD alone, about three times as hard and from another seed. In rev-vdW-DF2 its top was over 0.1 eV lower (about 14% of a typical barrier) in 24, and that much higher in 11. Only 10 of the lower ones were converged saddles that lead to the products, and those were at most 0.5 eV lower.", "As a test of the program alone, VASP made r²SCAN+rVV10 single points on the same structures for 1099 steps of smaller fragments without spin. Its barriers differed from our DFT code's by a mean 0.004 eV (0.6% of their mean size), and by at most 0.03."], "outcome": "The top is a saddle that was converged on DFT's forces, with a negative curvature along its mode. DFT relaxations from its two sides gave the structures before and after it. Those could stop at 0.05 eV/Å, so either may be a shelf and no true minimum. It's the highest point of a path of several stages, not all of which DFT followed.", "top_above_the_reactants_eV": {"r²SCAN+rVV10": 2.17, "optB88-vdW": 2.17, "RPBE": 1.83}, "reaction_energy_eV": {"rev-vdW-DF2": 1.64, "r²SCAN+rVV10": 1.6, "optB88-vdW": 1.74, "RPBE": 0.99, "range": "0.75 eV, 50% of their mean size (0.14 eV without RPBE)", "signs": "agree"}, "rates": {"about": "By transition-state theory, at kT/h over the highest in free energy of the top and the two sides, with no tunnelling, diffusion or count of equivalent paths. Where two fragments meet, a constant is per site, and is to be multiplied by both coverages. The adsorbate's atoms vibrate harmonically on a rigid slab, with imaginary modes and those under 50 cm⁻¹ raised to that, which understates the entropy of what is loosely bound.", "°C": [200, 300, 400], "forward": {"rev-vdW-DF2_zero_point_change_to_the_top_eV": 0.11, "rev-vdW-DF2_prefactor_over_the_top_at_300_°C_per_s": "1.3e+13", "log10_rate_constant_per_s": {"rev-vdW-DF2": [-10.6, -6.4, -3.5], "r²SCAN+rVV10": [-11.2, -6.9, -3.9], "optB88-vdW": [-11.2, -6.9, -3.9], "RPBE": [-7.6, -3.9, -1.4], "range": [3.6, 3.0, 2.5], "range_without_RPBE": [0.6, 0.5, 0.4]}}, "backward": {"rev-vdW-DF2_zero_point_change_to_the_top_eV": -0.03, "rev-vdW-DF2_prefactor_over_the_top_at_300_°C_per_s": "7.8e+11", "log10_rate_constant_per_s": {"rev-vdW-DF2": [7.2, 8.0, 8.6], "r²SCAN+rVV10": [6.1, 7.2, 7.9], "optB88-vdW": [7.6, 8.4, 8.9], "RPBE": [3.3, 4.8, 5.9], "range": [4.3, 3.6, 3.0], "range_without_RPBE": [1.5, 1.2, 1.0]}}}, "in_rev-vdW-DF2": {"apart": {"Ti(CH3CH(CH3)O)2*": "Ti to 4 Al and 1 Ti; O to 1 Al (×2)", "H*": "H to 2 Al and 1 Ti", "Ti(CH3CH(CH3)O)*": "Ti to 5 Al", "CH3CH(CH3)OH*": "O to 1 Al"}, "along_the_path": {"before": {"eV_against_the_top_on_the_structures_mesh": -0.74, "parting_Ti1–O23_Å": 2.14, "forming_O23–H24_Å": 0.99, "bonded": "Ti to 4 Al and 1 Ti; O to 1 Al"}, "top": {"eV_against_the_top_on_the_structures_mesh": 0.0, "parting_Ti1–O23_Å": 3.16, "forming_O23–H24_Å": 0.98, "bonded": "Ti to 4 Al and 1 Ti; O to 1 Al (×2)"}, "after": {"eV_against_the_top_on_the_structures_mesh": -0.12, "parting_Ti1–O23_Å": 3.89, "forming_O23–H24_Å": 0.99, "bonded": "Ti to 4 Al and 1 Ti; O to 1 Al (×2)"}}, "at_the_top": {"bonds_to_the_slab_Å": {"Ti1–Ti(s)": [2.46], "Ti1–Al(s)": [2.74, 2.78, 2.82, 2.92], "O12–Al(s)": [1.92], "O23–Al(s)": [2.17]}, "own_bonds_Å": {"C2–C6": 1.52, "C6–C8": 1.52, "Ti1–O12": 1.98, "C6–O12": 1.45, "C13–C17": 1.52, "C17–C19": 1.51, "C17–O23": 1.48}, "bader_charge_e": -0.22, "bader_charges_e": {"Ti1": 0.78, "C2": 0.01, "C6": 0.48, "C8": 0.02, "O12": -1.32, "C13": 0.03, "C17": 0.42, "C19": 0.01, "O23": -1.2}, "work_function_eV": {"clean": 4.3, "with_it": 3.05}, "d_band_centre_of_the_bonded_atoms_when_clean_eV": 1.23, "moment_of_the_cell_μB": 1.1, "largest_move_of_a_slab_atom_Å": 0.19, "wavenumbers_cm-1": "70i 46 51 60 64 68 80 98 104 125 138 149 204 225 237 249 260 267 319 361 387 394 421 435 484 544 768 816 889 900 907 909 914 919 1026 1089 1116 1128 1131 1152 1220 1309 1312 1317 1336 1347 1355 1363 1371 1423 1424 1427 1428 1437 1445 1449 1449 2875 2906 2927 2929 2932 2941 2993 2998 3000 3004 3009 3009 3015 3020 3440"}}, "doubts": ["Some of these results are doubtful; see the notes after them."], "notes_on_the_results": {"doubts": ["Ti(CH3CH(CH3)O)2* has a moment in r²SCAN+rVV10 that differs from rev-vdW-DF2's by over 2 μB, so that energy may include the slab's own magnetism."]}, "run_times": ["a search for a fragment's poses with the learned potential PET-MAD (107 atoms): 957 s on 16 vCPUs (AMD EPYC).", "a search for a step's saddles with the learned potential PET-MAD (108 atoms): 2,614 s on 16 vCPUs (Intel Xeon).", "rev-vdW-DF2 search for a saddle and its ends in our DFT code, with the learned potential PET-MAD choosing the steps (108 atoms): 28,992 s on 16 vCPUs (Intel Xeon).", "rev-vdW-DF2 relaxation of a slab in our DFT code (84 atoms): 22 s on 16 vCPUs (AMD EPYC).", "rev-vdW-DF2 single point on a slab in our DFT code, with a search for lower electronic states, 2 runs (84 atoms): 15 to 220 s each on 16 vCPUs (AMD EPYC).", "r²SCAN+rVV10 single point on a slab in our DFT code, with a search for lower electronic states (84 atoms): 85 s on 16 vCPUs (AMD EPYC).", "optB88-vdW single point on a slab in our DFT code, with a search for lower electronic states (84 atoms): 29 s on 16 vCPUs (AMD EPYC).", "RPBE single point on a slab in our DFT code, with a search for lower electronic states (84 atoms): 21 s on 16 vCPUs (AMD EPYC).", "searches for saddles and their ends with a learned potential, and not DFT (108 atoms): 35 s on one shared H100.", "rev-vdW-DF2 single point on a slab in our DFT code, with a search for lower electronic states (108 atoms): 222 s on 32 vCPUs (Intel Xeon).", "r²SCAN+rVV10 single point on a slab in our DFT code, with a search for lower electronic states (108 atoms): 1,718 s on 32 vCPUs (Intel Xeon).", "optB88-vdW single point on a slab in our DFT code, with a search for lower electronic states (108 atoms): 387 s on 32 vCPUs (Intel Xeon).", "RPBE single point on a slab in our DFT code, with a search for lower electronic states (108 atoms): 109 s on 32 vCPUs (Intel Xeon).", "rev-vdW-DF2 force constants of an adsorbate by finite differences in our DFT code, 4 runs (108 atoms): 772 to 2,462 s each on 16 vCPUs (AMD EPYC, Intel Xeon)."]}